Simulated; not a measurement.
{"formula": "RbUO3Cl", "space_group": "P2_1/m", "property": "surface energy and band edges", "of": {"face": "(1 0 1)", "termination": "Cl (out of UCl), with O at 1.17 Å, U (out of UCl) at 1.97 Å and O at 2.65 Å beneath it as cut"}, "method": {"name": "r²SCAN on a slab, with HSE06 for the band edges that are marked so", "program": "dft", "known_error": "In our tests on ten faces, ionisation energies were on average 0.4 eV off in HSE06 and 0.8 in r²SCAN, and up to 1.1 and 1.7 too low (MgO), and seven faces' affinities 0.3 and 0.4 eV off on average, and up to 0.9 and 1.2; the surface energy is untested."}, "notes": ["The band edges are the crystal's own, and leave out the face's states in the gap.", "The cut isn't flat, but goes round some atoms.", "The cut breaks 11.4 Rb–Cl (3.38 to 3.46 Å) and 7.6 Rb–O (3.04 Å) bonds per nm², for the two new faces together.", "The slab is bare and stoichiometric. A learned potential (PET-OMat) chose its cut and starting positions, from which r²SCAN relaxed it, with its middle held. A reconstruction may have been missed.", "The remaining notes are on the crystal's structure and ground state.", "Where empty 5f levels set the gap, that in r²SCAN can be far narrower than a hybrid functional's, and we haven't tested it against measurement.", "With spin–orbit coupling a gap in r²SCAN is usually too narrow, so it needn't be nearer the real one than the gap without."], "structure": {"cell": {"a": 7.4, "b": 4.121, "c": 8.642, "beta": 104.7}, "sites": [["Rb", "2e", 0.1429, 0.25, 0.249], ["U", "2e", 0.3813, 0.25, 0.8252], ["O", "2e", 0.1594, 0.25, 0.8821], ["O", "2e", 0.5517, 0.25, 0.0845], ["O", "2e", 0.5918, 0.25, 0.7542], ["Cl", "2e", 0.78, 0.25, 0.4196]], "relaxed_in": "r²SCAN", "starting_structure": "a measured one from the Crystallography Open Database", "slab": {"atoms": 60, "thickness_A": 24.3, "surface_cell": {"a": 4.12, "b": 12.72, "gamma": 90.0}}}, "values": {"surface_energy_J_per_m2": 0.26, "ionisation_energy_eV": 7.52, "electron_affinity_eV": 5.42, "ionisation_energy_hse06_eV": 8.45, "electron_affinity_hse06_eV": 4.64, "gap_at_face_eV": 1.76, "filled_surface_states_above_valence_top_eV": 0.35, "tensile_surface_stress_averaged_over_directions_N_per_m": 0.0, "outer_atoms_move_out_from_slab_middle_A": {"Cl": -0.16}}, "ground_state": {"method": "r²SCAN", "program": "dft", "energy_above_hull_meV_per_atom": 0, "magnetic_order": "none"}, "notes_on_the_results": {"notes": ["The band edges in HSE06 rest on its gap for the crystal, of 3.81 eV. Spin–orbit coupling, which is left out, may narrow this gap, as it does those of UO₃'s forms by 0.4 to 1.0 eV (Wei et al., 2025). Without it, HSE06's gaps for four of those are 0.3 to 1.3 eV wider than the measured ones. A uranyl group also absorbs light from about 2.5 eV (Skrodzki et al., 2018, Sci. Rep. 8, 11629), by an excitation within the group, which a band gap leaves out.", "The values leave out spin–orbit coupling, which takes the crystal's gap from 2.10 to 1.66 eV, and can move both band edges."]}, "run_times": {"this_property": ["The learned potential PET-OMat, first guess at the structure, which DFT may not use (12 atoms): 9 s on 4 vCPUs (AMD EPYC).", "The learned potential PET-OMat, screening and relaxations of candidate slabs, 3 runs (at most 128 atoms): from 1.7 min (1 face) to 6.8 min (14 faces) on 16 vCPUs (AMD EPYC), summing to 11 min.", "r²SCAN relaxation in a fixed cell, 6 runs (cell with vacuum): from 19 s (36 atoms, 8 k-points, 7 steps) to 56 s (60 atoms, 8 k-points, 7 steps) on 16 vCPUs (AMD EPYC), summing to 3.1 min.", "r²SCAN single point, 8 runs: from 10 s (12 atoms, 45 k-points) to 30 s (36 atoms, 3 k-points, cell with vacuum) on 4 vCPUs (AMD EPYC), summing to 2.6 min.", "r²SCAN single point, 4 runs (cell with vacuum): from 17 s (36 atoms, 15 k-points) to 33 s (60 atoms, 10 k-points) on 16 vCPUs (AMD EPYC), summing to 85 s.", "r²SCAN single point with band energies, 3 runs (cell with vacuum): from 17 s (36 atoms, 15 k-points, bands at 26 k-points) to 69 s (60 atoms, 10 k-points, bands at 21 k-points) on 16 vCPUs (AMD EPYC), summing to 1.8 min.", "r²SCAN single point with band energies, 2 runs (12 atoms, bands at 1 k-point): 10 s (45 k-points) and 11 s (48 k-points) on 4 vCPUs (AMD EPYC).", "HSE06 single point with band energies (12 atoms, 48 k-points, bands at 1 k-point): 79 s on 16 vCPUs (AMD EPYC).", "HSE06 single point, 3 runs (cell with vacuum): from 2.3 min (24 atoms, 6 k-points) to 4.5 min (36 atoms, 3 k-points) on 16 vCPUs (AMD EPYC), summing to 9.3 min.", "Together these used 7.6 vCPU-hours.", "These runs were for 3 cuts of its faces together."]}}